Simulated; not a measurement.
{"formula": "TlPbAcBr6", "space_group": "P4_2nm", "property": "Bader charges", "method": {"name": "r²SCAN+rVV10, with Bader's analysis of the density", "program": "our DFT code", "known_error": "In our tests on over 100 crystals, our DFT code's and VASP's mean charges of an element differed by 0.01 e in the median, and by about 0.3 e at most, in perchlorates, where our DFT code's match a calculation with all the electrons."}, "notes": ["A Bader charge is not an oxidation state: in a salt it's usually smaller, and in an alloy it also counts how the atoms share the space.", "Our own script averages the atoms' charges, and gives any maximum of the density on a bond between two like atoms of a non-metal or metalloid to those atoms.", "The values leave out spin–orbit coupling.", "The remaining notes are on the crystal's structure and ground state.", "Without spin–orbit coupling, the gap in r²SCAN+rVV10 of a halide of Tl or Pb is typically about 10% too narrow.", "With spin–orbit coupling a gap in r²SCAN+rVV10 is usually too narrow, so it needn't be nearer the real one than the gap without."], "structure": {"cell": {"a": 7.252, "c": 14.027}, "sites": [["Tl", "2a", 0, 0, 0], ["Pb", "2a", 0, 0, 0.3337], ["Ac", "2a", 0, 0, 0.667], ["Br", "4c", 0.1873, 0.1873, 0.4984], ["Br", "4c", 0.206, 0.206, 0.8228], ["Br", "4c", 0.2053, 0.2053, 0.1774]], "relaxed_in": "r²SCAN+rVV10", "starting_structure": "a calculated one from the Alexandria database"}, "values": {"mean_charges_e": {"Tl": 0.71, "Pb": 1.24, "Ac": 2.18, "Br": -0.69}, "mean_basin_volumes_Å3": {"Tl": 32.4, "Pb": 25.6, "Ac": 26.0, "Br": 44.0}}, "ground_state": {"method": "r²SCAN+rVV10", "program": "our DFT code", "energy_above_hull_meV_per_atom": 120, "magnetic_order": "none"}, "notes_on_the_results": {"notes": ["The basins leave out 6% of the cell, where the density is under 0.001 electrons per bohr³."]}, "run_times": {"this_property": ["Our DFT code, r²SCAN+rVV10 single point with Bader charges (18 atoms, 75 k-points): 97 s on 16 vCPUs (Intel Xeon)."]}}